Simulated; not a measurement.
{"formula": "Na2Ag2MnCl6", "space_group": "C2/m", "property": "refractive index and optical absorption", "method": {"name": "r²SCAN+U+rVV10 by independent particles, moved to HSE06's gap, without excitons, local fields, phonons or spin–orbit coupling", "program": "dft", "known_error": "We have no test on magnets, and in our tests on 54 other crystals with direct gaps over 1.2 eV, it missed the refractive index measured below the gap by 3% on average."}, "notes": ["In a magnet one shift for all transitions is crude, and those within an ion's own shell, which colour many such crystals, are missing.", "The onsets share the error of HSE06's gap. We have no test on such salts of divalent manganese, and in our tests on ten ionic halides without moments, to which it gave 4 to 6 eV, HSE06 was 1.1 to 2.6 eV narrower than the measured band gap.", "The remaining notes are on the crystal's structure and ground state.", "In our tests on five chlorides and bromides, the gap in r²SCAN with a U was up to 1.5 eV too narrow.", "r²SCAN+U+rVV10 can choose the wrong magnetic order, or give one to a crystal that really has none."], "caution": "The crystal's structure or ground state is in some doubt; see the notes after the results.", "values": {"refractive_index_at_long_wavelengths": 1.81, "electronic_permittivity": 3.27, "refractive_index_at_589_nm": 1.84, "refractive_index_at_589_nm_by_polarisation": {"at 11° from a": 1.83, "along b": 1.85, "at 31° from c": 1.85}, "birefringence_at_long_wavelengths": 0.015, "birefringence_at_589_nm": 0.019, "abbe_number": 37, "onset_of_direct_absorption_at_1_per_μm_eV": 4.89, "onset_above_band_gap_eV": 0.85, "onset_of_direct_absorption_at_10_per_μm_eV": 5.51, "direct_absorption_at_589_nm_per_μm": 0, "efficiency_of_an_ideal_solar_cell_0.5_μm_thick_by_direct_absorption_percent": 0.0}, "structure": {"cell": {"a": 6.789, "b": 11.554, "c": 6.592, "beta": 109.94}, "sites": [["Na", "4g", 0, 0.3354, 0], ["Ag", "4h", 0, 0.1759, 0.5], ["Mn", "2a", 0, 0, 0], ["Cl", "4i", 0.2263, 0, 0.7676], ["Cl", "8j", 0.234, 0.1584, 0.2413]], "relaxed_in": "r²SCAN+U+rVV10 (U = 1.7 eV on Mn)", "starting_structure": "a calculated one from the Alexandria database"}, "ground_state": {"method": "r²SCAN+U+rVV10", "program": "dft", "energy_above_hull_meV_per_atom": 22, "magnetic_order": "antiferromagnetic"}, "notes_on_the_results": {"notes": ["Every transition is moved up by 0.96 eV, which makes the least direct gap 4.30 eV, as in HSE06. The band gap in HSE06 is 4.04 eV, and without phonons nothing is absorbed between the two.", "The transition across r²SCAN+U+rVV10's least direct gap is forbidden or nearly so: its Kane energy 2|p|²/m is under 0.01 eV. The first transition at that point whose mean Kane energy is 1 eV or more lies 1.63 eV higher.", "Direct absorption that is under 1 per μm, but can still matter in a thick piece, begins at the least direct gap of 4.30 eV.", "Some polarisation reaches 1 per μm at 4.82 eV, and at 5.12 eV all of them do, a spread of 0.30 eV. The first polarisation lies along b and the last at 32° from a, 90° apart.", "Up to 11 eV, the mean ε₂, smoothed by 0.1 eV, has a peak of 3.8 at 7.7 eV.", "The remaining notes are on the crystal's structure and ground state.", "The crystal's relaxation moved far from the starting structure."]}, "run_times": {"this_property": ["HSE06 single point with band energies (22 atoms, 12 k-points, bands at 4 k-points, spin-polarised): 34 s on 16 vCPUs (AMD EPYC).", "r²SCAN+U+rVV10 single point with independent-particle optics (22 atoms, 96 k-points, 48-point k-mesh for the optics, 214 bands, k·p interpolation between the k-points, spin-polarised): 3.9 min on 16 vCPUs (Intel Xeon).", "r²SCAN+U+rVV10 single point with independent-particle optics (22 atoms, 96 k-points, 1 k-point for the optics, 52 empty bands, spin-polarised): 55 s on 16 vCPUs (Intel Xeon).", "Together these used 86 vCPU-minutes."]}}